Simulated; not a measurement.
{"material": "rock-salt CaO with 1 Be for Ca in 16 formula units, stress-free", "wanted": "its energy against competing phases", "series": ["rock-salt MO with 1 Be for M in 16 formula units, stress-free: M changes", "rock-salt CaO with n times 1 Be for Ca, with its cations in a quasi-random order, stress-free: the share changes", "rock-salt CaO with 1 M for Ca in 16 formula units, stress-free: M changes"], "method": "Plane-wave PAW DFT in VASP 6.6.1 (a patched build, r10), at 0 K and without spin, in a neutral periodic cell, Ca₁₅BeO₁₆. It has a cutoff of 600 eV, mostly the GW potentials, a correction for Pulay stress, and 16 k-points, moved a quarter of a step off Γ. The learned potential PET-MAD searched for distortions from 34 shaken starts, and PBEsol relaxed its lowest minimum. Each functional relaxed the atoms and the lattice itself, and went on downhill wherever a vibration at Γ was unstable, alone or with a strain, whose stiffness was taken from the learned potential. So only distortions with this cell's period were tried. Each other phase has its own search and relaxations, in a cell and on a k-mesh of its own. The wurtzite cell had no test of its vibrations in DFT. HSE06's energies are for the r²SCAN+rVV10 structures, as PBEsol's on a fine k-mesh plus the hybrid's change from it on a coarse one.", "definitions": "A formula unit is that of the undoped host, CaO, with its share of any added or missing atoms. Energies have no zero-point or thermal part, and no surfaces. A cell's framework is the bonds of the cations on Ca's sites, up to 1.3 times each one's mean length. The cell counts as its phase while it keeps most of the ideal framework's bonds, gains few others, and keeps roughly its shape, so it may be tilted, distorted, or rebuilt around a dopant. Coordinations are Hoppe's effective ones. Wurtzite includes its flattened form, in which each atom has five bonds. Other compounds of these elements, which weren't tried, may lie lower.", "known_errors": ["Against measurements, where the first method is judged by marks that were set beforehand.", "Whether (Be,Mg)O films grow as rock salt or as wurtzite, in r²SCAN+rVV10, PBEsol, the LDA and HSE06: it's right in 2, 2, 2 and 2 of 2 (mark 100%). That passes.", "No energy of splitting has a check against measurements.", "In four cases, finer k-meshes moved these energies by up to 1.5 meV per formula unit (6% of that difference), and HSE06's by up to 4 meV (1% of that one).", "A doped cell is one arrangement, and not an average over them. So the arrangement, and the cell's shape, can decide the sign of a change, and of a trend with the share.", "The learned potential slightly favours polar forms. Of the first 135 cells that were searched again from another seed, two ended lower, by 1 and 4 meV per formula unit. "], "a_formula_unit_could_split_into": {"rock-salt CaO": 0.937, "wurtzite BeO": 0.063}, "the wurtzite phase's energy over the rock-salt one's, in meV per formula unit": {"r²SCAN+rVV10": 219.3, "PBEsol": 162.5, "LDA": 202.8, "HSE06": 142.2, "methods_agree_on_the_sign": "yes"}, "its energy over the compounds into which it could split, in meV per formula unit": {"r²SCAN+rVV10": 125.5, "PBEsol": 115.9, "LDA": 123.2, "HSE06": 119.7, "methods_agree_on_the_sign": "yes"}, "changes": {"from": "rock-salt CaO, stress-free", "the wurtzite phase's energy over the rock-salt one's, in meV per formula unit": {"r²SCAN+rVV10": -22.1, "PBEsol": -17.2, "LDA": -19.2, "HSE06": -18.5, "methods_agree_on_the_sign": "yes"}}, "each_phase_in_r²SCAN+rVV10": {"rock-salt": {"space_group": "R3m", "a_b_c_A": [4.76, 4.76, 4.76], "volume_per_formula_unit_A3": 26.96, "mean_bond_A_and_coordination": {"Ca": [2.376, 5.8], "Be": [1.624, 3.0]}, "framework's_bonds": {"ideal": 96, "lost": 3, "new": 0}, "largest_shift_from_an_ideal_site_A": 1.04, "HSE06_gap_eV": 5.46}, "wurtzite": {"space_group": "P1", "a_b_c_A": [3.967, 3.841, 4.746], "volume_per_formula_unit_A3": 31.76, "mean_bond_A_and_coordination": {"Ca": [2.308, 4.8], "Be": [1.616, 3.0]}, "framework's_bonds": {"ideal": 64, "lost": 1, "new": 15}, "largest_shift_from_an_ideal_site_A": 0.68, "HSE06_gap_eV": 4.61}, "rock-salt CaO": {"space_group": "Fm-3m", "a_b_c_A": [4.777, 4.777, 4.777], "volume_per_formula_unit_A3": 27.25, "mean_bond_A_and_coordination": {"Ca": [2.388, 6.0]}, "framework's_bonds": {"ideal": 48, "lost": 0, "new": 0}, "largest_shift_from_an_ideal_site_A": 0.0, "HSE06_gap_eV": 5.34}, "wurtzite BeO": {"space_group": "P6_3mc", "a_b_c_A": [2.691, 2.691, 4.37], "volume_per_formula_unit_A3": 13.7, "mean_bond_A_and_coordination": {"Be": [1.645, 4.0]}, "framework's_bonds": {"ideal": 16, "lost": 0, "new": 0}, "largest_shift_from_an_ideal_site_A": 0.03, "HSE06_gap_eV": 9.6}}, "run_times": ["a search with the learned potential PET-MAD, 5 runs (8 to 32 atoms): 34 to 153 s each on 16 vCPUs (AMD EPYC, Intel Xeon).", "PBEsol relaxation in VASP, 5 runs (32 atoms): 75 to 329 s each on 32 vCPUs (AMD EPYC, Intel Xeon).", "PBEsol forces on displaced atoms in VASP, 3 runs (32 atoms): 1,051 to 1,788 s each on 32 vCPUs (AMD EPYC, Intel Xeon).", "r²SCAN+rVV10 relaxation in VASP, 2 runs (32 atoms): 383 to 1,577 s each on 32 vCPUs (AMD EPYC, Intel Xeon).", "PBEsol permittivity and Born charges by perturbation theory in VASP, 2 runs (32 atoms): 1,593 to 1,698 s each on 32 vCPUs (AMD EPYC, Intel Xeon).", "r²SCAN+rVV10 forces on displaced atoms in VASP, 2 runs (32 atoms): 1,195 to 1,248 s each on 32 vCPUs (AMD EPYC, Intel Xeon).", "r²SCAN+rVV10 relaxation under constant forces in VASP, 2 runs (32 atoms): 1,140 to 1,259 s each on 32 vCPUs (AMD EPYC, Intel Xeon).", "r²SCAN+rVV10 levels on a fine mesh in VASP (32 atoms): 510 s on 32 vCPUs (Intel Xeon).", "PBEsol relaxation under constant forces in VASP, 2 runs (32 atoms): 278 to 298 s each on 32 vCPUs (AMD EPYC).", "PBEsol levels on a fine mesh in VASP, 3 runs (32 atoms): 228 to 310 s each on 32 vCPUs (AMD EPYC, Intel Xeon).", "LDA relaxation in VASP, 2 runs (32 atoms): 123 to 214 s each on 32 vCPUs (AMD EPYC, Intel Xeon).", "LDA forces on displaced atoms in VASP, 2 runs (32 atoms): 266 to 613 s each on 32 vCPUs (AMD EPYC).", "LDA permittivity and Born charges by perturbation theory in VASP (32 atoms): 1,191 s on 32 vCPUs (AMD EPYC).", "LDA relaxation under constant forces in VASP, 2 runs (32 atoms): 151 to 241 s each on 32 vCPUs (Intel Xeon).", "LDA levels on a fine mesh in VASP (32 atoms): 313 s on 32 vCPUs (AMD EPYC).", "HSE06 single point in VASP, 4 runs (8 to 32 atoms): 30 to 1,696 s each on 32 vCPUs (AMD EPYC, Intel Xeon).", "dielectric-dependent hybrid single point in VASP (32 atoms): 1,722 s on 32 vCPUs (Intel Xeon).", "PBEsol relaxation in VASP, 4 runs (8 to 16 atoms): 9 to 160 s each on 16 vCPUs (AMD EPYC).", "PBEsol forces on displaced atoms in VASP (16 atoms): 248 s on 16 vCPUs (AMD EPYC).", "r²SCAN+rVV10 relaxation in VASP, 2 runs (8 to 16 atoms): 57 to 951 s each on 16 vCPUs (AMD EPYC, Intel Xeon).", "PBEsol permittivity and Born charges by perturbation theory in VASP (16 atoms): 528 s on 16 vCPUs (AMD EPYC).", "r²SCAN+rVV10 forces on displaced atoms in VASP (16 atoms): 694 s on 16 vCPUs (AMD EPYC).", "LDA relaxation in VASP, 2 runs (8 to 16 atoms): 5 to 184 s each on 16 vCPUs (AMD EPYC, Intel Xeon).", "LDA forces on displaced atoms in VASP (16 atoms): 131 s on 16 vCPUs (AMD EPYC).", "PBEsol levels on a fine mesh in VASP, 2 runs (8 to 16 atoms): 25 to 185 s each on 16 vCPUs (AMD EPYC)."]}